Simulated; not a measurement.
{"formula": "MgCd3S4", "space_group": "P-43m", "property": "point defect", "of": {"defect": "interstitial H"}, "method": {"name": "DD-RSH-CAM supercell at one k-point, with the atoms held where r²SCAN+rVV10 left them after a search in PBEsol, and corrected for its size", "program": "VASP 6.6.1, with our DFT code for the band gap and the permittivities, and pydefect 0.10.1 for the correction", "known_error": "Hydrogen's levels were 0.13 eV from measured ones on average in eight semiconductors."}, "notes": ["Charges from +1 to −1 were calculated, in a supercell of 48 atoms whose images lie 10.0 Å apart. There, at one mean-value k-point, away from Γ, VASP relaxed ten defect structures with PBEsol, and then, with r²SCAN+rVV10, the best at each charge that the defect held. A relaxation stops, often at its first step in the second functional, once it is predicted to gain under 4 meV more in the first or 8 meV in the second, and that gain is counted. One that runs out of steps may have up to 50 meV left. The size correction (after Kumagai and Oba) uses a static permittivity of 8.1.", "VASP then ran DD-RSH-CAM on four of the defect's structures and on the perfect cell, with the atoms held. Those are the states that were stable in r²SCAN or might become so, and the hybrid hasn't tested any other charge. The valence-band top is the perfect cell's highest level, moved by r²SCAN's step from its k-point to the true top, and the gap of 3.4 eV is DD-RSH-CAM's by our DFT code. DD-RSH-CAM's share of exact exchange falls from 100% at short range to 20% at long range, which is the inverse of the crystal's electronic permittivity, and is half way between at 0.4 Å.", "Only its likeliest places were calculated, so a lower one may have been missed. Only the nearest neighbours are listed, so longer bonds may be left out.", "The remaining notes are on the crystal's structure and ground state.", "The gap in r²SCAN+rVV10 is typically 20 to 30% too narrow, by our tests."], "values": {"host_band_gap_eV": 3.38, "stable_charges": [1, -1], "transition_levels": [{"charges": "+1/-1", "above_valence_band_eV": 2.75, "below_conduction_band_eV": 0.63}]}, "structure": {"cell": {"a": 5.798}, "sites": [["Mg", "1a", 0, 0, 0], ["Cd", "3c", 0, 0.5, 0.5], ["S", "4e", 0.2435, 0.2435, 0.2435]], "relaxed_in": "r²SCAN+rVV10", "starting_structure": "a calculated one from the Alexandria database"}, "ground_state": {"method": "r²SCAN+rVV10", "program": "our DFT code", "energy_above_hull_meV_per_atom": 17, "magnetic_order": "none"}, "notes_on_the_results": {"notes": ["As the Fermi level rises through the gap, the defect's charge goes from +1 to −1. (+1/−1) lies 2.75 eV above the valence-band top and 0.63 eV below the conduction-band bottom. It takes more than one electron at once (negative U), and there the charge 0 lies 0.59 eV higher by a hydrogen-like estimate.", "Counting from the valence-band top, the study from r²SCAN+rVV10's energies, in HSE06's gap of 2.7 eV, has (+1/−1) at 2.12 eV. That puts (+1/−1) 0.57 eV below HSE06's conduction-band bottom.", "At a charge of +1, it has 1 S at 1.34 Å. At a charge of −1, it has 1 Mg at 2.05 Å and 3 Cd at 2.20 to 2.36 Å."]}, "run_times": {"this_property": ["Our DFT code, r²SCAN DFPT permittivity and Born charges with their ground state (8 atoms, 5×5×5 k-mesh, further k-points of its own for the field's response): 27 s on 4 vCPUs (AMD EPYC).", "Our DFT code, RPA@r²SCAN dielectric matrix at one q-point with its ground state (8 atoms, 4 k-points, 813 empty bands, 150 eV screening cutoff): 10 s on 16 vCPUs (AMD EPYC).", "Our DFT code, DD-RSH-CAM single point (8 atoms, 54 k-points): 20 s on 16 vCPUs (AMD EPYC).", "Our DFT code, r²SCAN single point, 2 runs (8 atoms): 6 s (54 k-points) and 8 s (256 k-points) on 4 vCPUs (AMD EPYC).", "Our DFT code, r²SCAN single point with band energies, 3 runs (8 atoms): from 7 s (54 k-points, bands at 2 k-points) to 9 s (54 k-points, bands at 19 k-points) on 4 vCPUs (AMD EPYC), summing to 24 s.", "Our DFT code, HSE06 single point (8 atoms, 54 k-points): 14 s on 16 vCPUs (AMD EPYC).", "Our DFT code, r²SCAN DFPT Γ-point phonons, permittivity and Born charges with their ground state (8 atoms, 5×5×5 k-mesh, further k-points of its own for the field's response): 25 s on 16 vCPUs (AMD EPYC).", "pydefect, finite-size charge corrections, 15 runs: 2 to 4 s each on 4 vCPUs (AMD EPYC), summing to 38 s.", "Its runs, timed or not, include those on the perfect crystal, and the semilocal search for the defect's structures."]}}